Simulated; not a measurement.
{"formula": "IrPtGa2", "space_group": "P4/mmm", "property": "Mössbauer parameters", "of": {"nucleus": "193Ir"}, "method": {"name": "r²SCAN", "program": "dft", "known_error": "These runs use's own PAW data, which differ from the ground state's."}, "notes": ["Spin–orbit coupling is left out, which can move the gradients at and beside Ir and Pt. In our tests it moved some heavy elements' by next to nothing, and Bi's in Bi₂Se₃ by over half."], "values": {"sites": {"Ir": {"isomer_shift_mm_per_s": -1.13, "quadrupole_splitting_mm_per_s": 1.79, "Vzz_1e21_V_per_m2": 11.6, "asymmetry": 0, "Vzz_axis": "along c"}}}, "structure": {"cell": {"a": 4.036, "c": 3.515}, "sites": [["Ir", "1a", 0, 0, 0], ["Pt", "1c", 0.5, 0.5, 0], ["Ga", "2e", 0, 0.5, 0.5]], "relaxed_in": "r²SCAN", "starting_structure": "a calculated one from the Alexandria database"}, "ground_state": {"method": "r²SCAN", "program": "dft", "energy_above_hull_meV_per_atom": 103, "magnetic_order": "none"}, "notes_on_the_results": {"notes": ["The parameters are for atoms at rest. Velocities are for the γ ray of 73 keV. The splitting has the sign of eQVzz, for the ground level's tabulated quadrupole moment Q of +751 mb (Stone, IAEA, INDC(NDS)-0833, 2021).", "By Löwdin's projections in the DFT code, Ir's d orbitals hold 8.16 electrons, and dxy + dx²−y² − (dxz + dyz)/2 − dz² is −0.08, with z along the axis of Vzz. These counts move charge from anions to cations, so they compare only between sites with like neighbours, and to about 0.03 electron. A positive imbalance makes Vzz more positive, but uneven p orbitals, which aren't counted, often outweigh it.", "The isomer shift is against Ir metal, from the density at the nucleus by a straight line that is fitted to the measured shifts of 7 sites. So few sites make the known error itself unsure, and five of them are complex ions, which we calculated in salts of our own choice."]}, "run_times": {"this_property": ["r²SCAN single point with electric field gradients (4 atoms, 17,248 k-points): 1.7 min on 4 vCPUs (Intel Xeon).", "r²SCAN single point with electric field gradients on a coarser k-mesh as a check (4 atoms, 6,400 k-points): 29 s on 4 vCPUs (Intel Xeon).", "r²SCAN single point (4 atoms, 3,718 k-points): 16 s on 4 vCPUs (AMD EPYC).", "Together these used 9.8 vCPU-minutes."]}}